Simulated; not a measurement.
{"formula": "MgIr2Si2", "space_group": "I4/mmm", "property": "plasma frequency and Fermi velocity", "method": {"name": "r²SCAN", "program": "The DFT code and BoltzTraP2 26.3.1", "known_error": "In our tests on 28 metals, its plasma frequencies missed the measured ones by 13% in the median and were mostly too high, most of all in the magnets Fe and FeSn, at 1.7 and 2.6 times the measured."}, "notes": ["BoltzTraP2 interpolated the bands from 244 irreducible k-points. The sums over the Fermi surface are at 300 K, without spin–orbit coupling. The plasma frequency is Drude's, unscreened. All electrons are taken to have one mean free path λ, which isn't calculated. Correlations that make electrons heavier are left out."], "caution": "The crystal's structure or ground state is in some doubt; see the notes after the results.", "values": {"plasma_frequency_eV": 5.74, "rms_fermi_velocity_1e5_m_per_s": 7.46, "resistivity_times_mean_free_path_1e-16_ohm_m2": 11.7, "lowest_plasma_frequency_eV": 3.5, "highest_plasma_frequency_eV": 6.58, "resistivity_times_mean_free_path_along_best_axis_1e-16_ohm_m2": 9.04, "resistivity_times_mean_free_path_along_worst_axis_1e-16_ohm_m2": 28.4}, "structure": {"cell": {"a": 3.679, "c": 11.501}, "sites": [["Mg", "2a", 0, 0, 0], ["Ir", "4e", 0, 0, 0.3804], ["Si", "4d", 0, 0.5, 0.25]], "relaxed_in": "r²SCAN", "starting_structure": "a calculated one from the Alexandria database"}, "ground_state": {"method": "r²SCAN", "program": "dft", "energy_above_hull_meV_per_atom": 87, "magnetic_order": "none"}, "notes_on_the_results": {"notes": ["The plasma frequency is 6.58 eV in the ab plane and 3.50 along c, with a root mean square of 5.74. On their own k-mesh, these sums have 0.35 states per eV and atom at the Fermi level.", "The resistivity times λ is 9.04 × 10⁻¹⁶ Ω m² in the ab plane and 28.4 along c, with a harmonic mean of 11.7.", "The remaining notes are on the crystal's structure and ground state.", "Another structure of this formula, one from Alexandria in space group P4/nmm, lies 59 meV per atom below the crystal."]}, "run_times": {"this_property": ["r²SCAN single point with band energies, 3 runs (5 atoms, 576 k-points): from 11 s (bands at 100 k-points) to 19 s (bands at 320 k-points) on 4 vCPUs (Intel Xeon), summing to 43 s.", "BoltzTraP2, band interpolation and Boltzmann transport, 2 runs (5 atoms, 5 bands): 8 s (100 irreducible k-points) and 9 s (244 irreducible k-points) on 4 vCPUs (AMD EPYC).", "Together these used 4.0 vCPU-minutes."]}}